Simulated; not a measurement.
{"formula": "CuAsO4", "space_group": "C2/m", "property": "point defect", "of": {"defect": "N on O's site", "site": ["O", "4i", 0.4394, 0, 0.1384]}, "method": {"name": "HSE06 supercell at one k-point, with the atoms held where r²SCAN+rVV10 left them after a search in PBEsol, and corrected for its size", "program": "VASP 6.6.1, with our DFT code for the band gap and the permittivities, and pydefect 0.10.1 for the correction"}, "notes": ["Charges from +3 to −1 were calculated, in a supercell of 72 atoms whose images lie 9.6 Å apart. There, at one mean-value k-point, away from Γ, VASP relaxed 17 defect structures with PBEsol, and then, with r²SCAN+rVV10, the best at each charge that the defect held. A relaxation stops, often at its first step in the second functional, once it is predicted to gain under 4 meV more in the first or 8 meV in the second, and that gain is counted. One that runs out of steps may have up to 50 meV left. The size correction (after Kumagai and Oba) uses a static permittivity of 4.5 to 18.0 by axis. Of two sites it is on the one that is lowest at a charge of −1, by 1.06 eV in PBEsol. Its other charges were started only there, and on another site its levels may differ.", "VASP then ran HSE06 on six of the defect's structures and on the perfect cell, with the atoms held. Those are the states that were stable in r²SCAN or might become so, and the hybrid hasn't tested any other charge. The valence-band top is the perfect cell's highest level, moved by r²SCAN's step from its k-point to the true top, and the gap of 2.1 eV is HSE06's by our DFT code.", "Each charge's spin was chosen at a k-point that splits degenerate levels, and in PBEsol unless another came close there, so a higher one may be the true one. Only the nearest neighbours are listed, so longer bonds may be left out.", "The remaining notes are on the crystal's structure and ground state.", "In our tests on oxides and fluorides of Cu or Ag that is beyond divalent, the gap in r²SCAN+rVV10 was typically 45 to 65% narrower than HSE06's, which may itself be too wide."], "caution": "Some of these results are doubtful; see the notes after them.", "values": {"host_band_gap_eV": 2.15, "stable_charges": null, "transition_levels": [{"charges": "+2/0", "above_valence_band_eV": null, "below_conduction_band_eV": null}]}, "structure": {"cell": {"a": 9.242, "b": 2.711, "c": 5.917, "beta": 122.2}, "sites": [["Cu", "2a", 0, 0, 0], ["As", "2d", 0, 0.5, 0.5], ["O", "4i", 0.1514, 0, 0.586], ["O", "4i", 0.4394, 0, 0.1384]], "relaxed_in": "r²SCAN+rVV10", "starting_structure": "a calculated one from the Alexandria database"}, "ground_state": {"method": "r²SCAN+rVV10", "program": "our DFT code", "energy_above_hull_meV_per_atom": 95, "magnetic_order": "none"}, "notes_on_the_results": {"notes": ["A charge of +3 isn't counted, since in r²SCAN the last carrier at +3 lies on the host, and is repelled by the defect.", "At a charge of +1 it was run only without spin, between two states that have spin. So a lower state there may have been missed, and the level that skips it isn't settled.", "A carrier that is widely spread in r²SCAN isn't shown to be localised in the hybrid. In so small a cell its exchange with itself and the size correction then make its level too deep, so that isn't settled.", "As the Fermi level rises through the gap, the defect's charge seems to go from +3 to +2, then 0. (+3/+2) isn't settled, and came out 0.52 eV above the valence-band top and 1.63 eV below the conduction-band bottom. (+2/0) isn't settled, and came out 1.37 eV above the valence-band top and 0.78 eV below the conduction-band bottom. It takes more than one electron at once (negative U), and there the charge +1 lies 0.23 eV higher. No negative state was found to be stable in the gap.", "Counting from the valence-band top, the study from r²SCAN+rVV10's energies, in the same gap, has (+3/+2) at 0.87 eV; (+2/+1) at 1.25 eV; (+1/0) not settled. Not all of that study's levels are settled.", "At a charge of 0, with one unpaired electron and 73% of the atoms' spin on three Cu, it has 1 O at 1.13 Å and 2 Cu at 1.87 Å, where O had 2 Cu at 1.82 Å and 1 As at 1.90 Å (of which 1 As is now 3.31 Å away), and lies 1.3 Å off the site, and 2 Cu atoms have moved 1.2 Å off their sites. At a charge of +2, with one unpaired electron and 58% of the atoms' spin on two Cu, it has 1 O at 1.16 Å and 1 Cu at 1.85 Å, where O had 2 Cu at 1.82 Å and 1 As at 1.90 Å (of which 1 Cu is now 2.07 Å away and 1 As is now 3.30 Å away), and lies 1.4 Å off the site, and 2 Cu atoms have moved 1.1 to 1.2 Å off their sites. At a charge of +3, with two unpaired electrons and 54% of the atoms' spin on two Cu, it has 1 O at 1.15 Å, where O had 2 Cu at 1.82 Å and 1 As at 1.90 Å (of which 2 Cu are now 2.04 Å away and 1 As is now 3.29 Å away), and lies 1.4 Å off the site, and 2 Cu atoms have moved 1.2 Å off their sites.", "At a charge of 0, HSE06 leaves a force of 3.9 eV/Å, net of any in the perfect cell, on an atom, so that state might gain up to some tenths of an eV by relaxing.", "Not every starting structure settled in the search for a distortion that traps an electron at a charge of +1, so a lower state at a charge of 0 may have been missed.", "The remaining notes are on the crystal's structure and ground state.", "Another structure of this formula, one built by analogy with a form of AuAsO₄, in space group C2/c, lies 16 meV per atom below the crystal."], "on_the_method": {"known_error": "Only two deep acceptors' levels were checked, which were 0.06 and 0.13 eV deeper than measured."}}, "run_times": {"this_property": ["Our DFT code, r²SCAN single point, 2 runs (6 atoms): 6 s (144 k-points) and 8 s (675 k-points) on 4 vCPUs (AMD EPYC).", "Our DFT code, r²SCAN single point with band energies, 3 runs (6 atoms, 400 k-points): from 7 s (bands at 33 k-points) to 16 s (bands at 498 k-points) on 4 vCPUs (AMD EPYC), summing to 31 s.", "Our DFT code, HSE06 single point with band energies (6 atoms, 240 k-points, bands at 5 k-points): 69 s on 16 vCPUs (AMD EPYC).", "Our DFT code, r²SCAN single point with band energies (6 atoms, 288 k-points, bands at 4 k-points): 8 s on 4 vCPUs (AMD EPYC).", "Our DFT code, r²SCAN DFPT Γ-point phonons, permittivity and Born charges with their ground state (6 atoms, 400 k-points, further k-points of its own for the field's response): 18 s on 16 vCPUs (AMD EPYC).", "pydefect, finite-size charge corrections, 22 runs: 2 to 4 s each on 4 vCPUs, summing to 61 s.", "Its runs, timed or not, include those on the perfect crystal, and the semilocal search for the defect's structures."]}}